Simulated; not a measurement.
{"formula": "Y2NiRu3", "space_group": "R-3m", "property": "relaxed structure and formation energy", "method": {"name": "r²SCAN", "program": "dft", "known_error": "On alloys and other crystals with few anions or none in our tests, it missed measured formation enthalpies by 0.05 eV per atom and volumes by 1.5% on average. Its competing phases and elements may have used one too. Put on one zero, their energies agreed within 0.13 meV per atom in nine of ten, but about one magnetic run in fifty ended in another state."}, "notes": ["A learned potential took the relaxation's first steps, and DFT finished it. No distortion of lower symmetry was looked for, except any that an order of spins or orbitals brings, so the crystal may be unstable against one.", "The hull is built from a list of measured and predicted phases of these elements, in the same method. Most of those were relaxed by a learned potential and then loosely by DFT, which in a few left the potential's cell as it was.", "In our tests the cohesive energies of 22 transition metals missed by 0.4 eV per atom on average, and a compound carries its elements' errors in proportion.", "The states at the Fermi level are averaged over about 0.1 eV.", "Our list of phases has no other structure of this formula, so none was compared.", "The relaxed crystal is itself among the listed phases, one from the Materials Project."], "structure": {"cell": {"a": 5.214, "c": 12.998}, "sites": [["Y", "6c", 0, 0, 0.377], ["Ni", "3a", 0, 0, 0], ["Ru", "9d", 0.5, 0, 0.5]], "relaxed_in": "r²SCAN", "before_relaxation": {"source": "a calculated one from the Materials Project", "space_group": "R-3m", "cell": {"a": 5.217, "c": 13.009}, "sites": [["Y", "6c", 0, 0, 0.377], ["Ni", "3a", 0, 0, 0], ["Ru", "9d", 0.5, 0, 0.5]]}}, "values": {"formation_energy_eV_per_atom": -0.343, "energy_above_hull_meV_per_atom": 0, "cohesive_energy_eV_per_atom": 5.64, "band_gap_eV": 0.0, "states_at_fermi_level_per_eV_per_atom": 0.49, "unenhanced_sommerfeld_coefficient_mJ_per_K2_per_mol_of_atoms": 1.16, "density_g_per_cm3": 8.79, "volume_Å3_per_atom": 17.0, "magnetic_order": "none", "dimensions_of_bonding": 3, "is_polar": false, "nearest_neighbours_Å": {"Ru–Ru": 2.61, "Ni–Ru": 2.64, "Y–Ru": 3.06}, "neighbours": {"Y": "9 Ru (6 at 3.06 and 3 at 3.12 Å), 3 Ni at 3.06 Å and 4 Y (1 at 3.20 and 3 at 3.22 Å)", "Ni": "6 Ru at 2.64 Å and 6 Y at 3.06 Å [icosahedron]", "Ru": "4 Ru at 2.61 Å, 2 Ni at 2.64 Å and 6 Y (4 at 3.06 and 2 at 3.12 Å) [icosahedron]"}, "lowest_mixture_of_other_formulas": [{"formula": "Y3Ni2Ru4", "space_group": "P-1", "share_of_atoms": 0.75, "formation_energy_eV_per_atom": -0.344, "structure_is_by_analogy": true}, {"formula": "YRu2", "space_group": "P6_3/mmc", "share_of_atoms": 0.25, "formation_energy_eV_per_atom": -0.314, "structure_is_from": "the Materials Project"}], "energy_above_that_mixture_meV_per_atom": -7}, "notes_on_the_results": {"notes": ["The formation energy is relative to hcp Y (ferromagnetic in r²SCAN, unlike the real metal; the moments lower it by about 40 meV per atom), ferromagnetic fcc Ni and hcp Ru.", "No lower state came from starting with parallel or opposed spins."]}, "run_times": {"relaxation_and_ground_state": ["r²SCAN single point, 10 runs: from 7 s (6 atoms, 7×7×7 k-mesh, light settings) to 24 s (12 atoms, 200 k-points, spin-polarised, light settings) on 4 vCPUs (AMD EPYC), summing to 2.1 min.", "r²SCAN single point, 3 runs (12 atoms, spin-polarised, light settings): from 17 s to 22 s (both of those: 200 k-points) on 16 vCPUs (AMD EPYC), summing to 60 s.", "r²SCAN relaxation (6 atoms, 7×7×7 k-mesh, 4 steps): 13 s on 4 vCPUs (AMD EPYC).", "r²SCAN single point with band energies (6 atoms, 432 k-points, bands at 247 k-points): 16 s on 4 vCPUs (AMD EPYC).", "Together these used 26 vCPU-minutes."]}}